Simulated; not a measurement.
{"formula": "Pd2Al5", "space_group": "C2/c", "property": "plasma frequency and Fermi velocity", "method": {"name": "r²SCAN", "program": "The DFT code and BoltzTraP2 26.3.1", "known_error": "In our tests on 28 metals, its plasma frequencies missed the measured ones by 13% in the median and were mostly too high, most of all in the magnets Fe and FeSn, at 1.7 and 2.6 times the measured."}, "notes": ["BoltzTraP2 interpolated the bands from 2008 irreducible k-points. The sums over the Fermi surface are at 300 K, without spin–orbit coupling. The plasma frequency is Drude's, unscreened. All electrons are taken to have one mean free path λ, which isn't calculated. Correlations that make electrons heavier are left out."], "structure": {"cell": {"a": 14.249, "b": 4.552, "c": 7.069, "beta": 104.3}, "sites": [["Pd", "8f", 0.1203, 0.1862, 0.0981], ["Al", "4e", 0, 0.8402, 0.25], ["Al", "8f", 0.0744, 0.3254, 0.4281], ["Al", "8f", 0.1979, 0.2813, 0.7972]], "relaxed_in": "r²SCAN", "starting_structure": "a calculated one from the Alexandria database"}, "values": {"plasma_frequency_eV": 4.44, "rms_fermi_velocity_1e5_m_per_s": 7.55, "resistivity_times_mean_free_path_1e-16_ohm_m2": 20.4, "lowest_plasma_frequency_eV": 3.84, "highest_plasma_frequency_eV": 4.82, "resistivity_times_mean_free_path_along_best_axis_1e-16_ohm_m2": 17.9, "resistivity_times_mean_free_path_along_worst_axis_1e-16_ohm_m2": 27.7}, "ground_state": {"method": "r²SCAN", "program": "dft", "energy_above_hull_meV_per_atom": 43, "magnetic_order": "none"}, "notes_on_the_results": {"notes": ["The plasma frequency is 4.82 eV at 5° from a, 4.60 along b and 3.84 at 5° from the normal to the ab plane, with a root mean square of 4.44. On their own k-mesh, these sums have 0.21 states per eV and atom at the Fermi level.", "The resistivity times λ is 17.9 × 10⁻¹⁶ Ω m² along b, 18.3 at 7° from the normal to the bc plane and 27.7 at 7° from c, with a harmonic mean of 20.4."]}, "run_times": {"this_property": ["r²SCAN single point with band energies, 8 runs (14 atoms, 225 k-points): from 12 s (bands at 102 k-points) to 26 s (bands at 1,004 k-points) on 16 vCPUs (AMD EPYC), summing to 2.5 min.", "BoltzTraP2, band interpolation and Boltzmann transport, 4 runs (14 atoms, 5 bands): from 7 s (102 irreducible k-points) to 27 s (2,008 irreducible k-points) on 4 vCPUs, summing to 50 s.", "Together these used 43 vCPU-minutes."]}}